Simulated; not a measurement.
{"formula": "InRuSbO6", "space_group": "P4_2nm", "property": "magnetic ordering temperature, exchange couplings and magnons", "method": {"name": "r²SCAN fit to collinear orders' energies, with a classical Monte Carlo", "program": "The DFT code and UppASD 6.0.2", "known_error": "On insulators in our tests, it came within a quarter of the measured ordering temperature for 8 of 17, and was mostly too high."}, "notes": ["These values belong to the calculated collinear order, which may well not be the real one, and another order would have others.", "The couplings are from the energies of collinear orders, with the relaxed crystal held. 12 runs were made, in cells of up to 36 atoms. The k-meshes have 50 to 100 points.", "The model leaves out anisotropy, which can hold a collinear order against a small gain.", "The Curie–Weiss temperature is much rougher than an ordering temperature, and can have the wrong sign where couplings compete.", "A coupling's neighbours are the number of such pairs that an atom of its first site has, on average.", "With the same couplings, quantum spins S would have mean-field and Curie–Weiss temperatures (S + 1)/S times as large as these classical ones.", "The values leave out spin–orbit coupling.", "The remaining notes are on the crystal's structure and ground state.", "The magnetic orders were compared without spin–orbit coupling, which is strong on Ru, and can change which is lowest.", "r²SCAN can choose the wrong magnetic order, or give one to a crystal that really has none."], "caution": "Some of these results are doubtful; see the notes after them.", "structure": {"cell": {"a": 4.69, "c": 9.576}, "sites": [["In", "2a", 0, 0, 0], ["Ru", "2a", 0, 0, 0.3346], ["Sb", "2a", 0, 0, 0.6672], ["O", "4c", 0.1827, 0.1827, 0.499], ["O", "4c", 0.1999, 0.1999, 0.1738], ["O", "4c", 0.2029, 0.2029, 0.8236]], "relaxed_in": "r²SCAN", "starting_structure": "a calculated one from the Alexandria database"}, "values": {"neel_temperature_K": null, "mean_field_temperature_K": null, "curie_weiss_temperature_K": -60, "model_keeps_the_order": false, "magnon_bandwidth_meV": null, "mean_spins_with_what_they_induce_μB": {"Ru": 2.0}, "chief_couplings": [{"pair": "Ru–Ru", "distance_Å": 4.69, "neighbours": 4, "spins": "opposed", "J_meV": -1.95}, {"pair": "Ru–Ru", "distance_Å": 5.82, "neighbours": 4, "spins": "opposed", "J_meV": -0.59}, {"pair": "Ru–Ru", "distance_Å": 5.82, "neighbours": 4, "spins": "parallel", "J_meV": -0.49}, {"pair": "Ru–Ru", "distance_Å": 6.63, "neighbours": 2, "spins": "parallel", "J_meV": -1.65}]}, "ground_state": {"method": "r²SCAN", "program": "dft", "energy_above_hull_meV_per_atom": 45, "magnetic_order": "antiferromagnetic"}, "notes_on_the_results": {"notes": ["They are fitted to E = −Σ J e·e over pairs of unit vectors, so a positive J favours parallel spins. There are 4 couplings, out to 6.6 Å, which take in those of longer bonds. The fit has no separate term for one bond within that reach, at 6.63 Å, so its coupling is either missing or taken in by others. The fit misses the energies by 0.04 meV per spin, where those energies span 10 meV per spin.", "All of one atom's couplings add up to: Ru +4.93 meV. In such a sum each counts as positive where it favours this order. In the model, parallel spins lie 10 meV per spin above this order, with the structure held.", "Cooled in UppASD, the model ends in a spiral or canted state, 0.38 meV per spin below this order. That gain is 13.3% of the cooled state's energy. In that state the Ru–Ru pairs at 4.69 Å that are opposed in this order have a mean cosine of −0.63, and the Ru–Ru pairs at 6.63 Å that are parallel in this order have a mean cosine of −0.17.", "In a classical Monte Carlo (UppASD) the cooled state orders at 7.8 K, against 22 K in mean field. Since that state isn't the collinear order that was calculated, neither of its temperatures is given as a value. In one direction its order has next to no stiffness, since its layers or chains are hardly coupled or since couplings cancel, and a lone layer or chain of such spins never quite orders. So the Monte Carlo's figure is only an estimate: the temperature at which the order spreads across the finite sample that was simulated, or across one of its layers. Whether and where the real crystal orders would depend on its anisotropy and on quantum fluctuations, which are left out.", "The remaining notes are on the crystal's structure and ground state.", "Without a U, the gap in r²SCAN of a compound with moments on an open d shell can be several times too narrow."]}, "run_times": {"this_property": ["r²SCAN single point, 10 runs (36 atoms, spin-polarised): from 14 s (75 k-points) to 25 s (54 k-points) on 16 vCPUs (AMD EPYC), summing to 3.2 min.", "r²SCAN single point, 2 runs (18 atoms, 100 k-points, spin-polarised): 21 to 32 s each on 4 vCPUs (AMD EPYC).", "UppASD, classical Heisenberg Monte Carlo temperature scan with the model's ground state (4 spins and 28 couplings per cell, supercells of some thousands of spins): 46 s on 16 vCPUs (AMD EPYC).", "Together these used 67 vCPU-minutes."]}}